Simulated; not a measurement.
{"material": "amorphous Sb₁₈Te₈₂", "family": "selector and phase-change alloys", "design": {"base": "Te", "second": "Sb", "second_percent": 18, "third": null, "third_percent": 0, "fourth": null, "fourth_percent": 0}, "nominal_atomic_percent": {"Sb": 18.0, "Te": 82.0}, "method": "One cell of this glass, which learned potentials quenched from the melt and DFT then relaxed. One cell's values scatter about the glass's. The melts were cooled under a load, which was chosen to bring six trial glasses near their measured densities. So fast a quench leaves more disorder than a real glass has, and the composition may really crystallise or unmix. VASP then calculated the cells in r²SCAN+rVV10 at one k-point, without spin. A cell counts as relaxed if no force is over 0.15 eV/Å. A learned potential proposes how the ions follow a strain or a field, and directions in which it slides are pinned. That can leave one cell's modulus a fifth too high. The moduli are Voigt's averages, an upper bound. Neighbours are counted within 0.4 Å of the sum of their covalent radii but not across four-membered rings, and their means are over the atoms. The mean bond length averages each kind of bond's median. The formation energy is from the elements' crystals and molecules, whose runs had their own cutoff and k-meshes, with no correction. The electrons' responses are plain r²SCAN's. The spectrum is of independent electrons on a finer mesh, with the empty bands raised by HSE06's shift. Tauc's line is fitted where α is 100,000 to 400,000 per cm. The index is at 1550 nm, from that spectrum alone. The index leaves out the defects' absorption, below the Tauc gap or under 0.25 eV in r²SCAN. A nearly gapless cell's index can be a fifth from the others'.", "check_against_measurements": {"summary": "Against measurements on chalcogenide films and glasses, this method's mean error, and its root-mean-square error in a change, were: density 3% low and 4% (32 cases, and 1 with no value); Young's modulus 14% low and 20% (32 cases); index 7% high and 11% (18 cases); dielectric constant κ 4% high and 24% (8 cases, and 2 with no value); Tauc gap 22% low and 29% (27 cases). Over amorphous materials of all sorts, they were 1% high and 2% for 50 bond lengths, and 1% high and 13% for 53 coordination numbers. Between like materials the Tauc gap did no better than predicting no change. There were too few cases to judge dielectric constant κ. No formation energy or thermal conductivity was compared.", "properties": {"density": {"bar": "met", "least_change_taken_as_resolved": "10%"}, "Young's modulus": {"bar": "missed, with an error in a change of 20%, against a bar of 13% and 44% for predicting no change", "least_change_taken_as_resolved": "22%"}, "refractive index": {"bar": "missed, with an error in a change of 11%, against a bar of 3.5% and 22% for predicting no change", "least_change_taken_as_resolved": "13%"}, "mean bond length": {"bar": "missed, with an error in a change of 2.7% among films, against a bar of 2% and 22% for predicting no change", "least_change_taken_as_resolved": "4%"}, "mean coordination number": {"bar": "missed, with an error in a change of 13% (15% among films), against a bar of 10% and 69% for predicting no change", "least_change_taken_as_resolved": "17%"}}, "failed": {"Tauc gap, between like materials": "an error in a change of 29%, against a bar of 9% and 24% for predicting no change"}}, "atoms_in_the_cell": {"Sb": 18, "Te": 82}, "density_g_per_cm3": 5.865, "youngs_modulus_gpa": 22.915, "mean_coordination": 2.36, "mean_bond_length_angstrom": 2.875, "formation_energy_ev_per_atom": 0.072, "bulk_modulus_gpa": 16.837, "shear_modulus_gpa": 8.999, "failures": [], "structure_from_the_learned_potential": {"cubic_cell_side_angstrom": 15.112, "positions_angstrom": {"Sb": [[10.507, 12.166, 0.588], [13.406, 7.122, 8.724], [14.269, 10.657, 10.711], [12.393, 12.414, 4.857], [2.725, 6.755, 3.821], [1.438, 14.629, 8.66], [7.799, 7.254, 15.082], [5.278, 13.103, 9.907], [12.371, 8.756, 14.42], [5.412, 0.378, 0.981], [4.874, 9.188, 9.549], [2.605, 11.234, 12.69], [6.222, 10.944, 3.773], [10.524, 10.863, 8.456], [0.372, 3.302, 3.58], [2.856, 0.151, 12.951], [3.628, 14.596, 4.545], [1.627, 7.261, 11.088]], "Te": [[10.292, 11.189, 13.032], [3.797, 11.742, 0.641], [3.268, 10.573, 3.075], [9.643, 12.828, 6.46], [3.104, 12.395, 6.349], [4.808, 1.018, 6.635], [12.111, 14.423, 15.11], [0.519, 0.867, 5.03], [10.832, 1.981, 9.249], [7.026, 7.235, 8.538], [11.081, 0.957, 11.907], [8.668, 4.037, 12.712], [2.766, 14.397, 0.948], [14.522, 13.027, 0.441], [2.981, 4.296, 5.082], [5.27, 1.97, 13.519], [0.581, 13.381, 12.584], [8.869, 7.426, 10.813], [4.103, 8.348, 5.681], [0.341, 9.46, 13.047], [13.084, 2.12, 2.2], [12.007, 9.011, 10.706], [14.433, 5.656, 10.871], [14.457, 0.261, 10.438], [12.764, 6.268, 3.909], [12.374, 0.432, 4.363], [6.807, 4.558, 4.868], [9.146, 11.126, 4.293], [9.843, 14.651, 3.391], [0.481, 8.978, 8.818], [12.12, 3.231, 13.212], [5.209, 13.431, 12.775], [4.735, 8.72, 12.379], [6.884, 1.775, 4.909], [6.206, 3.575, 8.807], [10.642, 7.606, 5.877], [9.215, 0.887, 14.693], [4.767, 4.569, 14.384], [13.643, 6.21, 14.684], [6.51, 7.816, 4.238], [0.335, 7.783, 5.267], [3.391, 3.661, 9.769], [5.678, 11.474, 6.834], [5.1, 7.137, 1.818], [6.188, 13.836, 3.557], [2.674, 11.443, 9.845], [0.51, 6.743, 1.442], [4.45, 2.385, 2.783], [6.678, 6.102, 12.175], [10.213, 4.76, 9.992], [2.074, 5.17, 13.331], [12.301, 9.175, 2.201], [14.434, 2.112, 14.216], [13.587, 2.341, 8.601], [3.62, 0.537, 10.138], [8.072, 13.492, 0.302], [7.462, 10.331, 13.024], [14.133, 12.688, 7.067], [7.7, 14.641, 8.773], [9.117, 1.889, 2.233], [1.132, 2.728, 12.111], [15.11, 9.689, 2.459], [9.37, 13.413, 10.79], [2.001, 2.611, 1.321], [12.033, 13.204, 9.079], [12.937, 4.115, 5.979], [7.368, 1.79, 10.468], [8.743, 4.678, 6.977], [10.54, 5.216, 2.549], [7.178, 10.84, 10.129], [2.68, 7.726, 15.021], [8.299, 9.076, 6.806], [10.36, 6.903, 13.614], [3.238, 6.309, 8.822], [10.347, 2.683, 5.854], [9.256, 7.713, 2.417], [7.513, 10.459, 1.105], [7.718, 4.395, 0.348], [12.392, 9.773, 6.495], [14.908, 12.482, 3.281], [0.246, 5.602, 6.994], [1.444, 2.12, 7.404]]}}, "structure_relaxed_by_dft": {"cubic_cell_side_angstrom": 15.302, "positions_angstrom": {"Sb": [[10.643, 12.22, 0.42], [13.354, 7.17, 8.889], [14.435, 10.759, 10.839], [12.267, 12.749, 5.062], [2.755, 6.782, 3.927], [1.524, 14.609, 8.696], [7.833, 7.568, 0.098], [5.467, 13.492, 10.09], [12.635, 8.689, 14.795], [5.451, 0.37, 0.92], [4.903, 9.587, 9.473], [2.642, 11.333, 12.849], [6.146, 11.068, 3.885], [10.7, 11.233, 8.678], [0.408, 3.27, 3.525], [2.925, 0.094, 13.056], [3.826, 14.937, 4.637], [1.498, 7.381, 11.139]], "Te": [[10.5, 11.066, 13.096], [3.778, 11.913, 0.622], [3.349, 10.595, 3.009], [9.686, 13.196, 6.653], [3.164, 12.741, 6.483], [5.077, 1.303, 6.569], [12.136, 14.522, 15.127], [0.315, 0.773, 4.856], [11.232, 2.191, 9.257], [7.27, 7.378, 8.685], [11.339, 1.251, 11.914], [8.691, 4.033, 13.433], [2.782, 14.567, 0.868], [14.493, 13.036, 0.377], [2.97, 4.236, 5.044], [5.309, 2.03, 13.755], [0.665, 13.5, 12.619], [9.043, 7.369, 11.104], [4.182, 8.387, 5.757], [0.332, 9.514, 13.126], [13.32, 2.035, 2.042], [12.129, 9.097, 10.72], [14.452, 5.813, 11.094], [14.816, 0.399, 10.495], [12.86, 6.394, 3.911], [12.23, 0.573, 4.19], [7.169, 4.607, 5.004], [9.18, 11.488, 4.484], [9.871, 14.832, 3.093], [0.351, 9.034, 8.87], [12.383, 3.324, 13.431], [5.216, 13.51, 12.942], [4.795, 8.685, 12.44], [7.572, 1.836, 5.381], [6.129, 3.815, 8.802], [10.77, 7.982, 6.044], [9.168, 0.572, 14.536], [4.728, 4.664, 14.579], [13.876, 6.166, 15.021], [6.725, 7.823, 4.413], [0.348, 7.638, 5.458], [3.354, 3.685, 9.639], [5.622, 11.641, 7.121], [5.317, 7.191, 2.028], [6.218, 13.923, 3.556], [2.733, 11.46, 9.974], [0.648, 6.709, 1.544], [4.563, 2.381, 2.754], [6.802, 5.974, 12.504], [10.616, 5.117, 10.063], [2.074, 5.238, 13.452], [12.43, 9.164, 2.328], [14.705, 2.072, 14.295], [13.956, 2.263, 8.566], [3.655, 0.549, 10.206], [8.103, 13.355, 0.171], [7.264, 10.021, 13.001], [14.233, 13.139, 7.105], [7.808, 15.1, 9.331], [8.816, 1.727, 1.791], [1.215, 2.761, 12.198], [15.21, 9.784, 2.596], [9.888, 13.192, 11.323], [2.187, 2.636, 1.312], [12.369, 13.397, 9.449], [13.236, 4.155, 5.681], [7.474, 2.248, 10.587], [9.004, 5.083, 7.21], [10.532, 5.336, 2.678], [7.248, 11.014, 10.323], [2.752, 7.656, 15.269], [8.413, 9.325, 7.015], [10.462, 6.962, 13.987], [2.878, 6.28, 8.639], [10.564, 2.992, 6.033], [9.331, 7.893, 2.564], [7.545, 10.561, 1.402], [7.589, 4.66, 0.653], [12.57, 10.136, 6.588], [14.817, 12.555, 3.161], [0.3, 5.502, 7.263], [1.705, 1.724, 7.107]]}}, "run_times": ["melt and quench on a learned NEP in LAMMPS, and an anneal on PET-MAD-S 1.6, 6 runs (100 atoms): 757 to 1,033 s each on 4 vCPUs (AMD EPYC).", "r²SCAN+rVV10 relaxation in VASP, 6 runs (100 atoms): 1,040 to 1,872 s each on 16 vCPUs (AMD EPYC, Intel Xeon).", "a step, with no result, 4 runs: 103 to 198 s each on 16 vCPUs (AMD EPYC, Intel Xeon).", "r²SCAN+rVV10 elastic constants in VASP, 6 runs (100 atoms): 1,240 to 2,213 s each on 16 vCPUs (AMD EPYC, Intel Xeon).", "HSE06 levels in VASP, 4 runs (100 atoms): 222 to 377 s each on 16 vCPUs (AMD EPYC, Intel Xeon).", "r²SCAN optical spectrum in VASP, 4 runs (100 atoms): 691 to 1,057 s each on 16 vCPUs (AMD EPYC)."]}